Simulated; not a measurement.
{"formula": "Mn3Pt", "space_group": "P6_3/mmc", "property": "relaxed structure and formation energy", "method": {"name": "r²SCAN", "program": "dft", "known_error": "On magnetic metals in our tests, it missed measured formation enthalpies by 0.08 eV per atom and volumes by 2% on average. Its competing phases and elements may have used any of our builds. Put on one zero, their energies agreed within 0.13 meV per atom in nine of ten, but about one magnetic run in fifty ended in another state."}, "notes": ["A learned potential took the relaxation's first steps, and DFT finished it. No distortion of lower symmetry was looked for, except any that an order of spins or orbitals brings, so the crystal may be unstable against one.", "The values with spin–orbit coupling rest on a further run, with no atom moved and the spins started along c. All the others leave it out.", "The hull is built from a list of measured and predicted phases of these elements, in the same method. Most of those were relaxed by a learned potential and then loosely by DFT, which in a few left the potential's cell as it was.", "In our tests the cohesive energies of 22 transition metals missed by 0.4 eV per atom on average, and a compound carries its elements' errors in proportion.", "The states at the Fermi level are averaged over about 0.1 eV.", "The formation energy is relative to antiferromagnetic δ-Mn (lower in r²SCAN than its usual form) and fcc Pt.", "r²SCAN can give a metal moments that are too large, or that the real one lacks, and can choose the wrong order.", "r²SCAN's large moments on Mn made several metals' volumes over 5% too large in our tests."], "caution": "Some of these results are doubtful; see the notes after them.", "structure": {"cell": {"a": 5.465, "c": 4.5}, "sites": [["Mn", "6h", 0.831, 0.662, 0.25], ["Pt", "2c", "1/3", "2/3", 0.25]], "relaxed_in": "r²SCAN", "before_relaxation": {"source": "a calculated one from the Materials Project", "space_group": "P6_3/mmc", "cell": {"a": 5.229, "c": 4.051}, "sites": [["Mn", "6h", 0.8489, 0.6978, 0.25], ["Pt", "2c", "1/3", "2/3", 0.25]]}}, "values": {"formation_energy_eV_per_atom": -0.456, "energy_above_hull_meV_per_atom": 24, "cohesive_energy_eV_per_atom": 4.3, "band_gap_eV": 0.0, "states_at_fermi_level_per_eV_per_atom": 0.48, "unenhanced_sommerfeld_coefficient_mJ_per_K2_per_mol_of_atoms": 1.13, "density_g_per_cm3": 10.27, "volume_Å3_per_atom": 14.55, "magnetic_order": "ferrimagnetic", "kind_of_order_is_decided_in_this_method": true, "net_moment_μB_per_formula_unit": 3.66, "formation_energy_with_spin_orbit_eV_per_atom": -0.451, "band_gap_with_spin_orbit_eV": 0.0, "states_at_fermi_level_with_spin_orbit_per_eV_per_atom": 0.49, "dimensions_of_bonding": 3, "is_polar": false, "nearest_neighbours_Å": {"Mn–Mn": 2.69, "Mn–Pt": 2.73}, "neighbours": {"Mn": "8 Mn (2 at 2.69, 4 at 2.76 and 2 at 2.77 Å) and 4 Pt (2 at 2.73 and 2 at 2.74 Å) [anticuboctahedron]", "Pt": "12 Mn (6 at 2.73 and 6 at 2.74 Å) [anticuboctahedron]"}, "shortest_distances_of_other_pairs_Å": {"Pt–Pt": 3.88}, "lowest_mixture_of_other_formulas": [{"formula": "MnPt", "space_group": "P4/mmm", "share_of_atoms": 0.5, "formation_energy_eV_per_atom": -0.76, "structure_is_from": "the Materials Project"}, {"formula": "Mn", "share_of_atoms": 0.5}], "energy_above_that_mixture_meV_per_atom": -76}, "measured": ["Measured on Mn3Pt (cubic L1_2, Pm-3m): band gap 0 eV (metallic, no gap).", "Measured on Mn3Pt (Pm-3m): volume 14.08 Å³/atom (diffraction)."], "notes_on_the_results": {"notes": ["The crystal lies 24 meV per atom above another structure of this formula, one built by analogy with a form of Ni₃Pt, in space group I4/mmm. That structure has a formation energy of −0.479 eV per atom and 14.6 Å³ per atom, and is listed with 4 atoms in its primitive cell. On its own mesh of k-points, that structure's gap is zero in r²SCAN.", "Another structure of this formula, one from the Materials Project in space group P-4m2, lies 12 meV per atom below the crystal.", "A non-collinear magnetic order, of which none was calculated, is likely to be lower.", "In its magnetic order, a distortion shifts atoms by up to 0.03 Å, which is averaged out in the structure that is given."]}, "run_times": {"relaxation_and_ground_state": ["The learned potential PET-OMat, first guess at the structure, which DFT may not use (8 atoms): 10 s on 4 vCPUs (Intel Xeon).", "r²SCAN single point, 23 runs (spin-polarised): from 5 s (8 atoms, 150 k-points) to 51 s (16 atoms, 216 k-points, light settings) on 4 vCPUs, summing to 9.1 min.", "r²SCAN single point (16 atoms, 320 k-points, spin-polarised, light settings): 15 s on 16 vCPUs (Intel Xeon).", "r²SCAN relaxation, 4 runs (spin-polarised): from 18 s (8 atoms, 392 k-points, 6 steps) to 67 s (8 atoms, 392 k-points, 5 steps) on 4 vCPUs, summing to 2.8 min.", "r²SCAN relaxation, 2 runs (16 atoms, spin-polarised): 23 s (168 k-points, 11 steps) and 24 s (144 k-points, 5 steps) on 16 vCPUs.", "r²SCAN single point (8 atoms, 441 k-points, spin-polarised, light settings): 29 s on 4 vCPUs (Intel Xeon 6975P-C).", "r²SCAN single point with band energies (8 atoms, 768 k-points, bands at 311 k-points, spin-polarised): 94 s on 4 vCPUs (Intel Xeon Platinum 8488C).", "r²SCAN single point with density of states (8 atoms, 189 k-points, 1,512-point k-mesh for the density of states, spin-polarised): 29 s on 4 vCPUs (Intel Xeon 6975P-C).", "r²SCAN+SOC single point with density of states (8 atoms, 189 k-points, 1,512-point k-mesh for the density of states): 85 s on 16 vCPUs (AMD EPYC).", "Together these used 98 vCPU-minutes."]}}